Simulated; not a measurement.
{"step": "ZnI* → Zn* + I*", "face": "Mo(110)", "about": "Part of a network of reactions for the thermal atomic layer deposition of Mo on itself. The slab was cut from the crystal at rev-vdW-DF2's lattice (a = 3.149 Å), and is 6.7 Å thick, with its lowest 50% of atoms held. In rev-vdW-DF2's tests of this slab with Cl, CO and an adatom, a finer k-mesh than the energies' moved an energy of adsorption by up to 0.03 eV (1.5%), a wider cell (where the site was the same) by 0.02 eV (0.8%), and more held layers by 0.02 eV (0.9%), where the percentages are of those energies' mean size. ", "method": "Plane-wave PAW DFT in our DFT code. rev-vdW-DF2 made the structures and vibrations, from starts that learned potentials proposed, and r²SCAN+rVV10, optB88-vdW and RPBE are single points on those structures. optB88-vdW is close kin to rev-vdW-DF2, so their agreement shows little, and RPBE has no dispersion, so it binds large fragments too weakly. A star marks what is adsorbed. Each fragment is alone in its cell on a clean face, where a film that grows is crowded and rough. Energies are electronic, with no zero-point energy unless they say so. The slab is Mo64, with its lowest 32 atoms held, in a cell of 1.12 nm² by 25 Å, with a dipole correction. Its k-mesh is 2×2 shifted for structures and 3×3 for energies, which are extrapolated from a Gaussian smearing of 0.2 eV. Each energy had a search for lower electronic states. rev-vdW-DF2's also tested for a magnet, and the other methods have spin only where it found one. Wavenumbers are with the slab held still, so by the reduced mass the stretch of a bond to one of its atoms is too low, by up to about half where that atom is much the lighter. Reactants and products are each at their lowest found, and apart, from runs that aren't among those timed here. Atoms count as bonded within 1.22 times the sum of their covalent radii plus 0.1 Å, and hollows of different stacking aren't told apart.", "search": "The learned potential PET-MAD began 18 scans and 40 guesses with the bonds half made, and refined the lowest, which it also tried at 24 other places. Another learned potential climbed from 32 copies of the lowest tops. A second search began from a low pose of ZnI* that DFT had relaxed, and DFT also tried pulling that apart. DFT tried 3 of the lowest paths, and a lower one may exist. Moves between sites and conformers are taken to be faster than the step. One calculator jumped between all these structures, which is the likely cause of any warning on its trajectory's energy.", "known_errors": ["Against 15 barriers of small molecules on Ru, Rh, Ir and NiAl, derived from measurements (three are those of functionals that match molecular beams, one of them RPBE), the mean absolute error was 0.41 eV (46% of the mean size) in rev-vdW-DF2, 0.50 (55%) in r²SCAN+rVV10, 0.35 (39%) in optB88-vdW and 0.16 (18%) in RPBE. On average rev-vdW-DF2 put the 7 from the gas 0.56 eV (77%) too low, the 5 splittings on the surface 0.29 eV (31%) too low and the 3 recombinations 0.28 eV (22%) too high. In rev-vdW-DF2, 29 differences between them of over 0.2 eV (0.87 on average) were 58% off, and 86% had the right sign. So rev-vdW-DF2 missed our pass mark (0.2 eV and 25%, with differences under 50% off and 85% right in sign). RPBE met it. Trends between faces are barely tested. No measured case had a halogen, a precursor or a large ligand, or was on Mo or a silicide.", "In all 26 whole reactions that were checked against tabulated enthalpies (of metal halides, carbonyls and RuO₄), all four methods put the way from the gaseous precursor to the film too far uphill, by a mean 1.6 to 1.9 eV a molecule (47% to 57% of the mean size). Their spread doesn't show this error, and how it's shared among the steps is unknown.", "A random 162 steps were searched again on PET-MAD alone, about three times as hard and from another seed. In rev-vdW-DF2 its top was over 0.1 eV lower (about 14% of a typical barrier) in 24, and that much higher in 11. Only 10 of the lower ones were converged saddles that lead to the products, and those were at most 0.5 eV lower.", "As a test of the program alone, VASP made r²SCAN+rVV10 single points on the same structures for 1099 steps of smaller fragments without spin. Its barriers differed from our DFT code's by a mean 0.004 eV (0.6% of their mean size), and by at most 0.03."], "outcome": "The top is a saddle that was converged on DFT's forces, with a negative curvature along its mode. DFT relaxations from its two sides gave the structures before and after it. Those could stop at 0.05 eV/Å, so either may be a shelf and no true minimum. The Zn–I distance is already 3.25 Å in the minimum before this saddle, as such a bond is stretched in the reactant too.", "top_above_the_reactants_eV": {"rev-vdW-DF2": 0.0, "r²SCAN+rVV10": 0.03, "optB88-vdW": 0.0, "RPBE": 0.0, "range": "0.03 eV, of values near zero (0.03 eV without RPBE)"}, "reaction_energy_eV": {"rev-vdW-DF2": -0.25, "r²SCAN+rVV10": -0.28, "optB88-vdW": -0.25, "RPBE": -0.27, "range": "0.03 eV, 11% of their mean size (0.03 eV without RPBE)", "signs": "agree"}, "rates": {"about": "By transition-state theory, at kT/h over the highest in free energy of the top and the two sides, with no tunnelling, diffusion or count of equivalent paths. Where two fragments meet, a constant is per site, and is to be multiplied by both coverages. The adsorbate's atoms vibrate harmonically on a rigid slab, with imaginary modes and those under 50 cm⁻¹ raised to that, which understates the entropy of what is loosely bound.", "°C": [200, 300, 400], "forward": {"rev-vdW-DF2_zero_point_change_to_the_top_eV": 0.0, "rev-vdW-DF2_prefactor_over_the_top_at_300_°C_per_s": "1.4e+12", "log10_rate_constant_per_s": {"rev-vdW-DF2": [12.1, 12.2, 12.2], "r²SCAN+rVV10": [11.8, 11.9, 11.9], "optB88-vdW": [12.2, 12.2, 12.2], "RPBE": [12.2, 12.2, 12.2], "range": [0.4, 0.3, 0.3], "range_without_RPBE": [0.4, 0.3, 0.3]}}, "backward": {"rev-vdW-DF2_zero_point_change_to_the_top_eV": -0.01, "rev-vdW-DF2_prefactor_over_the_top_at_300_°C_per_s": "2.3e+12", "log10_rate_constant_per_s": {"rev-vdW-DF2": [9.7, 10.1, 10.5], "r²SCAN+rVV10": [9.1, 9.6, 10.0], "optB88-vdW": [9.7, 10.2, 10.5], "RPBE": [9.5, 10.0, 10.4], "range": [0.6, 0.6, 0.5], "range_without_RPBE": [0.6, 0.6, 0.5]}}}, "in_rev-vdW-DF2": {"apart": {"ZnI*": "Zn to 3 Mo; I to 3 Mo", "Zn*": "Zn to 4 Mo", "I*": "I to 3 Mo"}, "along_the_path": {"before": {"eV_against_the_top_on_the_structures_mesh": -0.01, "parting_Zn1–I2_Å": 3.25, "bonded": "Zn to 3 Mo; I to 3 Mo"}, "top": {"eV_against_the_top_on_the_structures_mesh": 0.0, "parting_Zn1–I2_Å": 3.47, "bonded": "Zn to 3 Mo; I to 3 Mo"}, "after": {"eV_against_the_top_on_the_structures_mesh": -0.28, "parting_Zn1–I2_Å": 5.0, "bonded": "Zn to 4 Mo; I to 3 Mo"}}, "at_the_top": {"bonds_to_the_slab_Å": {"Zn1–Mo(s)": [2.62, 2.67, 3.15], "I2–Mo(s)": [2.84, 2.85, 2.89]}, "bader_charge_e": -0.41, "bader_charges_e": {"Zn1": 0.0, "I2": -0.41}, "work_function_eV": {"clean": 4.84, "with_it": 4.41}, "d_band_centre_of_the_bonded_atoms_when_clean_eV": -0.21, "largest_move_of_a_slab_atom_Å": 0.09, "wavenumbers_cm-1": "29i 53 69 74 119 146", "structure_Å": "Zn1 0.00 0.00 2.20; I2 1.00 -3.33 2.32; Mo(s) -1.39 0.31 0.00; Mo(s) -0.48 -2.26 0.07; Mo(s) 1.46 0.29 -0.01; Mo(s) 0.49 -4.89 0.01; Mo(s) 2.34 -2.29 0.03"}}, "doubts": ["Some of these results are doubtful; see the notes after them."], "notes_on_the_results": {"doubts": ["ZnI* is 0.94 eV higher in rev-vdW-DF2 in the lowest pose found with no bond past the usual limit."]}, "run_times": ["a search for a fragment's poses with the learned potential PET-MAD (66 atoms): 70 s on 16 vCPUs (AMD EPYC).", "a search for a step's saddles with the learned potential PET-MAD, 2 runs (66 atoms): 350 to 439 s each on 16 vCPUs (AMD EPYC, Intel Xeon).", "rev-vdW-DF2 search for a saddle and its ends in our DFT code, with the learned potential PET-MAD choosing the steps, 4 runs (66 atoms): 368 to 6,830 s each on 16 vCPUs (Intel Xeon).", "rev-vdW-DF2 relaxation of a slab in our DFT code (64 atoms): 29 s on 16 vCPUs (AMD EPYC).", "rev-vdW-DF2 single point on a slab in our DFT code, with a search for lower electronic states, 3 runs (64 to 66 atoms): 20 to 862 s each on 16 vCPUs (AMD EPYC, Intel Xeon).", "r²SCAN+rVV10 single point on a slab in our DFT code, with a search for lower electronic states, 2 runs (64 to 66 atoms): 166 to 197 s each on 16 vCPUs (AMD EPYC).", "optB88-vdW single point on a slab in our DFT code, with a search for lower electronic states, 2 runs (64 to 66 atoms): 41 to 108 s each on 16 vCPUs (AMD EPYC, Intel Xeon).", "RPBE single point on a slab in our DFT code, with a search for lower electronic states, 2 runs (64 to 66 atoms): 45 to 82 s each on 16 vCPUs (AMD EPYC, Intel Xeon).", "searches for saddles and their ends with a learned potential, and not DFT (66 atoms): 15 s on one shared H100.", "rev-vdW-DF2 force constants of an adsorbate by finite differences in our DFT code (66 atoms): 201 s on 16 vCPUs (AMD EPYC)."]}